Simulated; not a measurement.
{"material": "amorphous C₄₁Si₃₀H₂₀N₉ at 2.098 g/cm³", "nominal_atomic_percent": {"C": 41.0, "H": 20.0, "N": 9.0, "Si": 30.0}, "how_its_cells_were_made": "Learned potentials (NEPs) cooled 6 melts of about 117 atoms (starting temperature 3600 to 4000 K) at 7.8 to 34 K/ps, at the stated density. Of several coolings of each, the amorphous one of lowest energy was annealed by the learned potential PET-MAD. The amorphous ones were 4 from NEP89 and 2 from the NEP fitted to PBEsol. VASP, in r²SCAN+rVV10 without spin, then relaxed each glass's atoms at 0 K. Springs hindered gas molecules from forming while it was hot. The density is an input. So fast a quench leaves far more dangling bonds than a real film has, and the composition may really crystallise or unmix.", "cell": "Number 1 of 6. One cell's values scatter about the glass's.", "atoms_in_the_cell": {"C": 48, "H": 23, "N": 11, "Si": 35}, "structure": {"method": "A learned potential's quench, last relaxed in r²SCAN+rVV10 by our DFT code.", "cubic_cell_side_angstrom": 11.119, "positions_angstrom": {"C": [[0.68, 5.22, 5.22], [10.63, 6.03, 2.27], [2.11, 1.13, 5.42], [10.19, 1.45, 0.18], [4.65, 5.97, 7.74], [10.06, 6.7, 8.75], [7.81, 7.51, 2.78], [6.85, 9.06, 9.46], [1.45, 2.81, 8.92], [5.46, 6.33, 2.79], [7.83, 9.64, 8.43], [9.14, 5.67, 4.85], [10.75, 0.26, 0.49], [3.75, 9.55, 5.58], [7.42, 2.74, 0.78], [9.76, 1.85, 9.84], [5.45, 7.94, 6.34], [2.29, 5.06, 0.35], [9.79, 7.08, 7.47], [1.3, 0.53, 6.57], [8.3, 3.71, 0.91], [6.38, 8.75, 5.57], [5.62, 6.68, 7.04], [3.27, 5.77, 7.52], [2.3, 7.2, 3.36], [7.84, 8.77, 5.44], [1.67, 3.77, 7.93], [2.6, 2.24, 0.8], [3.48, 5.38, 0.85], [4.47, 0.85, 8.82], [6.21, 0.92, 10.59], [5.46, 1.57, 9.68], [1.4, 2.45, 4.91], [10.68, 7.94, 4.65], [6.83, 5.96, 6.78], [4.18, 8.51, 6.45], [6.63, 9.95, 1.39], [9.88, 0.67, 5.23], [6.31, 7.39, 2.78], [2.68, 4.75, 8.23], [8.04, 5.17, 0.62], [10.03, 3.3, 6.55], [6.74, 1.62, 0.68], [0.55, 9.01, 5.03], [3.23, 2.66, 2.17], [3.09, 1.01, 0.5], [7.2, 4.67, 6.96], [10.19, 0.97, 8.64]], "H": [[3.12, 10.28, 6.1], [3.13, 1.39, 5.73], [2.77, 6.27, 6.69], [4.07, 3.33, 1.97], [5.8, 5.3, 2.93], [8.37, 5.34, 10.69], [7.31, 8.23, 10.01], [6.63, 3.94, 7.52], [6.01, 8.6, 8.93], [8.66, 1.84, 9.89], [10.73, 5.84, 8.88], [7.29, 10.34, 7.77], [3.94, 1.52, 8.14], [7.97, 1.58, 7.13], [6.97, 5.4, 0.62], [4.39, 4.88, 0.49], [3.27, 4.47, 9.1], [5.38, 2.66, 9.72], [5.07, 5.23, 8.41], [4.92, 0.06, 8.21], [10.01, 2.9, 9.65], [3.51, 8.17, 7.23], [7.48, 6.54, 6.14]], "N": [[10.02, 9.82, 7.09], [0.59, 0.53, 3.13], [0.06, 3.99, 0.33], [4.26, 9.76, 10.68], [10.36, 3.16, 3.04], [9.01, 7.97, 0.55], [0.42, 8.97, 2.05], [10.41, 9.36, 9.73], [0.51, 7.18, 11.01], [1.72, 10.98, 9.38], [9.19, 10.19, 2.79]], "Si": [[10.79, 10.55, 2.18], [6.58, 0.96, 4.45], [8.77, 4.41, 6.11], [1.62, 3.42, 10.79], [6.24, 0.57, 2.17], [0.96, 1.07, 8.33], [10.02, 3.04, 1.24], [8.24, 9.07, 1.77], [0.69, 3.64, 6.23], [5.38, 10.06, 4.68], [8.88, 6.55, 1.58], [3.77, 6.73, 2.07], [8.77, 8.66, 7.07], [2.27, 8.92, 4.36], [0.37, 7.53, 3.03], [8.52, 10.69, 4.4], [6.01, 10.15, 10.75], [1.34, 8.6, 0.61], [11.1, 10.49, 5.97], [0.58, 5.62, 0.76], [2.18, 0.08, 3.73], [9.55, 10.36, 8.65], [2.28, 3.45, 3.55], [9.45, 1.61, 6.91], [3.85, 0.83, 2.2], [10.47, 4.83, 3.73], [3.66, 8.84, 0.96], [10.93, 1.78, 4.06], [2.27, 5.56, 4.31], [10.14, 7.81, 10.32], [8.75, 7.5, 4.38], [5.44, 9.05, 2.53], [3.3, 0.02, 10.08], [0.54, 10.29, 10.43], [10.58, 6.47, 5.83]]}}, "density": {"method": "It's an input.", "g_per_cm3": 2.1}, "pressure": {"method": "The static pressure at that density, in r²SCAN+rVV10 by our DFT code.", "known_error": "It was within 1.5 GPa of VASP's in 19 films. It depends on the quench, and isn't a prediction of a deposited film's stress.", "gpa": -1.7}, "thermal_conductivity": {"method": "Calculated by the harmonic theory of Allen and Feldman, in r²SCAN+rVV10 without spin, by our plane-wave PAW DFT code. That relaxed the cell's atoms again at its volume, to 0.003 eV/Å, and found its force constants by perturbation theory, at 500 eV and the k-point (¼, ¼, ¼). They were interpolated to 4×4×4 wavevectors. The long-ranged forces of the Born charges are left out in this cell, where the filled and empty levels at that k-point, which may be a defect's, lie within 0.5 eV, and the levels there are smeared by 0.05 eV. A mode's diffusivity sums its couplings to the others by the heat flux, and we gave that sum's delta function a Gaussian's standard deviation of 1.8 meV, which is four spacings of the lower half of the modes. The modes have Bose–Einstein statistics, and the structure is frozen at every temperature. Anharmonicity, the long free paths of sound waves, any electrons' heat and a film's interfaces are left out.", "known_error": "It failed its check, and can read far too low. For 17 films of silicon nitride, silicon and carbon at room temperature, it gave a median 0.7 of the measured value, and 0.4 to 1.0 for eight in ten. It told them apart no better than one constant does. Hydrogenated silicon came out at a third of the measured value, and a bulk diamond-like carbon at under a tenth. Three carbon films read 0.8 to 1.5 at room temperature, and 0.4 to 0.9 at 100 K.", "cautions": ["Some of these results are doubtful; see the notes after them."], "at_300_k_w_per_m_k": 0.814, "along_x_y_and_z_at_300_k_w_per_m_k": [0.767, 0.917, 0.757], "by_temperature_w_per_m_k": {"100 K": 0.348, "150 K": 0.532, "200 K": 0.663, "250 K": 0.752, "300 K": 0.814, "400 K": 0.89, "500 K": 0.932, "600 K": 0.957}, "notes_on_the_results": {"cautions": ["In this cell, halving or doubling the Gaussian changes the value at 100 K by 11%."]}}, "run_times": ["r²SCAN+rVV10 relaxation, perturbation theory and Allen–Feldman sums in our DFT code (117 atoms): 1,040 s on 16 vCPUs (AMD EPYC)."]}